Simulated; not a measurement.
{"formula": "KAsH", "space_group": "C2/m", "property": "relaxed structure and formation energy", "method": {"name": "r²SCAN", "program": "dft", "known_error": "On compounds other than oxides and halides in our tests, it missed measured formation enthalpies by 0.06 eV per atom and volumes by 1.6% on average. Its competing phases and elements may have used any of our builds. Put on one zero, their energies agreed within 0.13 meV per atom in nine of ten, but about one magnetic run in fifty ended in another state."}, "notes": ["A learned potential took the relaxation's first steps, and DFT finished it. No distortion of lower symmetry was looked for, except any that an order of spins or orbitals brings, so the crystal may be unstable against one.", "The hull is built from a list of measured and predicted phases of these elements, in the same method. Most of those were relaxed by a learned potential and then loosely by DFT, which in a few left the potential's cell as it was.", "The formation energy leaves out zero-point energy, which matters with so much hydrogen.", "The formation energy is relative to bcc K, black As (not its usual form) and H₂ molecules.", "Our list of phases has no other structure of this formula, so none was compared."], "caution": "Some of these results are doubtful; see the notes after them.", "structure": {"cell": {"a": 11.686, "b": 5.191, "c": 4.627, "beta": 93.26}, "sites": [["K", "4i", 0.1259, 0, 0.2241], ["As", "4i", 0.4183, 0, 0.3141], ["H", "4i", 0.3318, 0, 0.5537]], "relaxed_in": "r²SCAN", "before_relaxation": {"source": "a calculated one from the Alexandria database", "space_group": "P-1", "cell": {"a": 4.617, "b": 5.235, "c": 6.469, "alpha": 66.52, "beta": 87.12, "gamma": 89.91}, "sites": [["K", "2i", 0.2263, 0.1228, 0.2472], ["As", "2i", 0.3083, 0.4228, 0.6602], ["H", "2i", 0.4492, 0.6608, 0.1648]]}}, "values": {"formation_energy_eV_per_atom": -0.374, "energy_above_hull_meV_per_atom": 21, "cohesive_energy_eV_per_atom": 2.39, "band_gap_eV": 0.48, "gap_is_direct": false, "least_direct_gap_eV": 0.63, "density_g_per_cm3": 2.73, "volume_Å3_per_atom": 23.35, "magnetic_order": "none", "dimensions_of_bonding": 3, "is_polar": false, "nearest_neighbours_Å": {"As–H": 1.54, "K–H": 2.77}, "neighbours": {"K": "3 H (1 at 2.77 and 2 at 2.82 Å), 7 As (3 at 3.42, 2 at 3.59 and 2 at 3.61 Å) and 1 K at 3.50 Å", "As": "1 H at 1.54 Å, 1 As at 2.50 Å and 7 K (3 at 3.42, 2 at 3.59 and 2 at 3.61 Å)", "H": "1 As at 1.54 Å and 3 K (1 at 2.77 and 2 at 2.82 Å)"}, "lowest_mixture_of_other_formulas": [{"formula": "KAs", "space_group": "P2_12_12_1", "share_of_atoms": 0.667, "formation_energy_eV_per_atom": -0.592, "structure_is_from": "the Materials Project"}, {"formula": "H2", "share_of_atoms": 0.333}], "energy_above_that_mixture_meV_per_atom": 21}, "notes_on_the_results": {"notes": ["With a gap as narrow as this crystal's, r²SCAN can put the wrong valley lowest, as it does in Ge.", "The crystal's relaxation began in space group P-1 with 6 atoms in the primitive cell, and ended within 0.03 Å of the higher symmetry of space group C2/m.", "No moments survive from a start with parallel spins.", "The band gap is indirect, from the zone-boundary point k = (1, 0, 0) to a point near k = (0.68, 0, 0.14). At their nearest, the two edges' k-points lie 0.25 Å⁻¹ apart. The least direct gap lies at a point near k = (0.84, 0, 0.08). Here k is in the reciprocal axes of the conventional cell.", "In r²SCAN, a gap as narrow as this crystal's is often half the real one, or less."]}, "run_times": {"relaxation_and_ground_state": ["The learned potential PET-MAD, first guess at the structure, which DFT may not use (6 atoms): 23 s on 4 vCPUs (AMD EPYC).", "r²SCAN single point (6 atoms, 72 k-points, spin-polarised): 18 s on 4 vCPUs (Intel Xeon).", "r²SCAN relaxation, 2 runs (6 atoms): 10 s (280 k-points, 2 steps) and 12 s (150 k-points, 8 steps) on 16 vCPUs (Intel Xeon).", "r²SCAN single point with band energies (6 atoms, 160 k-points, bands at 468 k-points): 9 s on 16 vCPUs (Intel Xeon).", "r²SCAN single point with band energies, 4 runs (6 atoms, 160 k-points): from 11 s (bands at 37 k-points) to 16 s (bands at 15 k-points) on 4 vCPUs (Intel Xeon), summing to 53 s.", "Together these used 15 vCPU-minutes."]}}